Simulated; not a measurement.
{"formula": "Al5As3S3", "space_group": "Pmm2", "property": "point defect", "of": {"defect": "As on Al's site", "site": ["Al", "1a", 0, 0, 0]}, "method": {"name": "HSE06 supercell at one k-point, with the atoms held where r²SCAN left them after a search in PBEsol, and corrected for its size", "program": "VASP 6.6.1, with our DFT code for the band gap and the permittivities, and pydefect 0.10.1 for the correction"}, "notes": ["Charges from +2 to 0 were calculated, in a supercell of 55 atoms whose images lie 9.6 Å apart. There, at one mean-value k-point, away from Γ, VASP relaxed twelve defect structures with PBEsol, and then, with r²SCAN, the best at each charge that the defect held. A relaxation stops, often at its first step in the second functional, once it is predicted to gain under 4 meV more in the first or 8 meV in the second, and that gain is counted. One that runs out of steps may have up to 50 meV left. The size correction (after Kumagai and Oba) uses a static permittivity of 8.0 to 9.6 by axis. Of three sites it is on the one that is lowest at a charge of +2, by 0.53 and 1.75 eV in PBEsol. Its other charges were started only there, and on another site its levels may differ.", "Only the nearest neighbours are listed, so longer bonds may be left out.", "The remaining notes are on the crystal's structure and ground state.", "The gap in r²SCAN is typically 20 to 30% too narrow, by our tests."], "caution": "Some of these results are doubtful; see the notes after them.", "values": {"host_band_gap_eV": 2.31, "stable_charges": [2, 1, 0], "further_charges_may_be_stable": true, "transition_levels": [{"charges": "+2/+1", "above_valence_band_eV": 0.57, "below_conduction_band_eV": 1.74}, {"charges": "+1/0", "above_valence_band_eV": 1.1, "below_conduction_band_eV": 1.21}]}, "structure": {"cell": {"a": 3.878, "b": 11.617, "c": 5.583}, "sites": [["Al", "1a", 0, 0, 0], ["Al", "2g", 0, 0.3462, 0.0311], ["Al", "2h", 0.5, 0.1755, 0.5045], ["As", "1c", 0.5, 0, 0.2621], ["As", "2g", 0, 0.178, 0.7641], ["S", "1b", 0, 0.5, 0.8066], ["S", "2h", 0.5, 0.3367, 0.2687]], "relaxed_in": "r²SCAN", "starting_structure": "a calculated one, made by putting other elements into a structure from the Materials Project or the Crystallography Open Database and relaxing it with the learned potential PET-OMat"}, "ground_state": {"method": "r²SCAN", "program": "our DFT code", "energy_above_hull_meV_per_atom": 25, "magnetic_order": "none"}, "notes_on_the_results": {"notes": ["VASP then ran HSE06 on three of the defect's structures and on the perfect cell, with the atoms held. Those are the states that were stable in r²SCAN or might become so, and the hybrid hasn't tested any other charge. The valence-band top is the perfect cell's highest level, moved by r²SCAN's step from its k-point to the true top, and the gap of 2.3 eV is HSE06's by our DFT code.", "As the Fermi level rises through the gap, the defect's charge goes from +2 to +1, then 0. (+2/+1) lies 0.57 eV above the valence-band top and 1.74 eV below the conduction-band bottom. (+1/0) lies 1.10 eV above the valence-band top and 1.21 eV below the conduction-band bottom. No negative state was found to be stable in the gap.", "Counting from the valence-band top, the study from r²SCAN's energies, in the same gap, has (+2/+1) at 0.47 eV; (+1/0) at 1.05 eV.", "At a charge of +2, it has 4 As at 2.44 to 2.48 Å, where Al had 4 As at 2.44 Å. At a charge of +1, with one unpaired electron and 83% of the atoms' spin on five As, it has 4 As at 2.50 to 2.55 Å, where Al had 4 As at 2.44 Å. At a charge of 0, it has 4 As at 2.54 to 2.61 Å, where Al had 4 As at 2.44 Å.", "No run was made at a negative charge, since the search stops where PBEsol shows no level of the defect's own for more electrons, so such a state isn't ruled out."], "on_the_method": {"known_error": "This sort of defect wasn't checked systematically, but donors' levels deeper than 0.1 eV were 0.3 eV from measured ones on average, and anion vacancies' 0.5 eV."}}, "run_times": {"this_property": ["Our DFT code, r²SCAN single point (11 atoms, 32 k-points): 7 s on 4 vCPUs (AMD EPYC).", "Our DFT code, HSE06 single point with band energies (11 atoms, 32 k-points, bands at 4 k-points): 83 s on 16 vCPUs (AMD EPYC).", "Our DFT code, r²SCAN single point with band energies (11 atoms, 72 k-points, bands at 4 k-points): 14 s on 4 vCPUs (AMD EPYC).", "Our DFT code, r²SCAN DFPT Γ-point phonons, permittivity and Born charges with their ground state (11 atoms, 64 k-points, further k-points of its own for the field's response): 47 s on 16 vCPUs (AMD EPYC).", "pydefect, finite-size charge corrections, 11 runs: 2 to 3 s each on 4 vCPUs, summing to 24 s.", "Its runs, timed or not, include those on the perfect crystal, and the semilocal search for the defect's structures."]}}